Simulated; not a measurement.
{"formula": "SrHfSi3O9", "space_group": "P-6c2", "property": "point defect", "of": {"defect": "Al on Hf's site"}, "method": {"name": "HSE06 supercell at one k-point, with the atoms held where r²SCAN left them after a search in PBEsol, and corrected for its size", "program": "VASP 6.6.1, with our DFT code for the band gap and the permittivities, and pydefect 0.10.1 for the correction", "known_error": "Only two deep acceptors' levels were checked, which were 0.06 and 0.13 eV deeper than measured; it binds localised holes less deeply than our study in r²SCAN, by up to 2 eV in the widest gaps."}, "notes": ["Charges from +1 to −1 were calculated, in a supercell of 84 atoms whose images lie 10.0 Å apart. There, at one mean-value k-point, away from Γ, VASP relaxed eight defect structures with PBEsol, and then, with r²SCAN, the best at each charge that the defect held. A relaxation stops, often at its first step in the second functional, once it is predicted to gain under 4 meV more in the first or 8 meV in the second, and that gain is counted. One that runs out of steps may have up to 50 meV left. The size correction (after Kumagai and Oba) uses a static permittivity of 8.3.", "Only the nearest neighbours are listed, so longer bonds may be left out.", "The remaining notes are on the crystal's structure and ground state.", "The gap in r²SCAN is typically 20 to 30% too narrow, by our tests."], "caution": "Some of these results are doubtful; see the notes after them.", "structure": {"cell": {"a": 6.622, "c": 10.036}, "sites": [["Sr", "2a", 0, 0, 0], ["Hf", "2c", "1/3", "2/3", 0], ["Si", "6k", 0.4333, 0.052, 0.25], ["O", "6k", 0.419, 0.2912, 0.25], ["O", "12l", 0.0877, 0.394, 0.1157]], "relaxed_in": "r²SCAN", "starting_structure": "a guess, made by putting other elements into another crystal's structure, and relaxing or resizing it with learned potentials"}, "values": {"host_band_gap_eV": 6.54, "stable_charges": [0, -1], "further_charges_may_be_stable": true, "transition_levels": [{"charges": "0/-1", "above_valence_band_eV": 0.89, "below_conduction_band_eV": 5.66}]}, "ground_state": {"method": "r²SCAN", "program": "our DFT code", "energy_above_hull_meV_per_atom": 2, "magnetic_order": "none"}, "notes_on_the_results": {"notes": ["VASP then ran HSE06 on two of the defect's structures and on the perfect cell, with the atoms held. Those are the states that were stable in r²SCAN or might become so, and the hybrid hasn't tested any other charge. The valence-band top is the perfect cell's highest level, moved by r²SCAN's step from its k-point to the true top, and the gap of 6.5 eV is HSE06's by our DFT code. These values leave out spin–orbit coupling, which hardly changes the ground state's gap.", "As the Fermi level rises through the gap, the defect's charge goes from 0 to −1. (0/−1) lies 0.89 eV above the valence-band top and 5.66 eV below the conduction-band bottom. No positive state was found to be stable in the gap (but no starting structure put a second hole into the first one's distortion).", "Counting from the valence-band top, the study from r²SCAN's energies, in the same gap, has (0/−1) at 1.85 eV. That study's energy at a charge of 0 isn't plain r²SCAN's, whose self-interaction tends to spread a carrier. The trapped hole's energy is taken from its orbital, as calculated in the same structure without that carrier.", "At a charge of −1, it has 6 O at 1.94 Å, where Hf had 6 O at 2.08 Å. At a charge of 0, with one unpaired electron and 74% of the atoms' spin on one O, it has 6 O at 1.85 to 2.13 Å, where Hf had 6 O at 2.08 Å.", "With self-interaction taken out, the study in r²SCAN traps a hole 1.85 eV from the valence-band top, at a charge of 0. Methods can differ by half an eV or more on such a carrier, even on one structure.", "HSE06 often makes so wide a gap too narrow, by a few tenths of an eV or, in the widest, by over 2 eV, so levels may lie further from one edge or both than is given, and one just inside the true gap may be missed."]}, "run_times": {"this_property": ["Our DFT code, r²SCAN single point (28 atoms, 48 k-points): 16 s on 4 vCPUs (Intel Xeon).", "Our DFT code, HSE06 single point with band energies (28 atoms, 18 k-points, bands at 1 k-point): 89 s on 16 vCPUs (Intel Xeon).", "Our DFT code, r²SCAN single point with band energies (28 atoms, 75 k-points, bands at 4 k-points): 23 s on 4 vCPUs (Intel Xeon).", "Our DFT code, r²SCAN DFPT Γ-point phonons, permittivity and Born charges with their ground state (28 atoms, 48 k-points, further k-points of its own for the field's response): 80 s on 16 vCPUs (AMD EPYC).", "pydefect, finite-size charge corrections, 14 runs: 2 to 4 s each on 4 vCPUs, summing to 40 s.", "Its runs, timed or not, include those on the perfect crystal, and the semilocal search for the defect's structures."]}}